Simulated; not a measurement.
{"guest": "Ge", "face": "Pd(111)", "about": "Ge in place of Pd, from the face inwards. That bears on whether it gathers at the face of a growing film of Pd, or is buried in it.", "method": "Plane-wave PAW DFT in VASP 6.6.1, with its usual datasets at 450 eV. rev-vdW-DF2 made the structures, from the proposals of the learned potential PET-MAD. RPBE, BEEF-vdW and r²SCAN+rVV10 are single points on those, with all lengths scaled to each one's own lattice. The face is an ideal one, in a small cell with no other defect, and energies are electronic unless they say otherwise. The slab is Pd54, 11.3 Å thick with its lowest 18 atoms held, in a cell of 0.60 nm² by 24.8 Å. Its k-mesh is 3×3 for structures and 4×4 shifted for energies, which are extrapolated from a Gaussian smearing of 0.2 eV, and have a dipole correction. The slab's runs have no spin, and each state was tested for a magnet from one start in rev-vdW-DF2. Against rev-vdW-DF2's, lengths are +1.8% in RPBE, +1.8% in BEEF-vdW, -0.3% in r²SCAN+rVV10. The guest is counted from solid Ge, and the atom that it replaces from solid Pd.", "search": "One Pd atom was replaced in each of 3 of its planes. At each site, PET-MAD relaxed 32 starts up to 1.5 Å off the site, and DFT the lowest one or two that stayed within 2.4 Å of it and left the other atoms on theirs. Any structure in which whole planes of the film had slid was set aside, even if lower, since these values are for the unfaulted film. The guest may be lower between the atoms, on top of the face, or where a neighbour has filled the site, none of which is sought here, and nor is any barrier.", "known_errors": ["Our check against measurements, mostly quoted ones, had only lone atoms in pure metals, with no halogen and only two on a lattice site. It added the interstitials' zero-point energies. For the deepest H's energy against the enthalpy of solution in the bulk, in 14 cases (H), rev-vdW-DF2 was off by a mean 0.11 eV (24% of their mean size), and by 21% in the changes between them, which met our mark. The first figure is 42% in RPBE, 52% in BEEF-vdW and 23% in r²SCAN+rVV10. For the face's state against the deepest, beside the enthalpy of segregation, in 15 cases (C, S, Si and H), rev-vdW-DF2 was off by a mean 0.29 eV (23% of their mean size), and by 56% in the changes between them, which missed our mark. The first figure is 25% in RPBE, 25% in BEEF-vdW and 30% in r²SCAN+rVV10. Those on a lattice site were off by 0.70 eV (50%) and 0.75 eV (79%), against measurements that we had marked beforehand as weak.", "In random samples, the differences between a case's states and tops moved by a mean 0.01 eV (1% of their mean size) and at most 0.10 eV, in 174 cases, with two more k-points each way in rev-vdW-DF2. Lone atoms' formation energies then moved by a mean 0.01 eV (1% of their mean size) and at most 0.14 eV, in 171 cases. The Bader charges' grid wasn't tested.", "Our DFT code, a second code with its own datasets, differed on the energies between states and tops by a mean 0.02 eV (1% of their mean size) and at most 0.14 eV, in 122 cases, and in r²SCAN+rVV10 by a mean 0.02 eV (1% of their mean size) and at most 0.15 eV, in 122 cases. It didn't repeat the formation energies.", "On lattice sites, a larger slab moved those differences in rev-vdW-DF2 by a mean 0.11 eV (13% of their mean size) and at most 0.53 eV, in 18 cases, and the formation energies by a mean 0.09 eV (5% of their mean size) and at most 0.59 eV, in 20 cases.", "Between the atoms, a larger slab moved those differences in rev-vdW-DF2 by a mean 0.08 eV (4% of their mean size) and at most 0.37 eV, in 9 cases, and the formation energies by a mean 0.05 eV (4% of their mean size) and at most 0.20 eV, in 9 cases.", "With three times the starts, on the same potential, 1 of 119 states and 1 of 15 tops were new or over 0.05 eV lower."], "sites": [{"site_under_the_outermost_atoms_Å": 0.0, "the_guest_lies": "in the site", "formation_energy_eV": {"rev-vdW-DF2": -2.06, "RPBE": -1.91, "BEEF-vdW": -1.95, "r²SCAN+rVV10": -2.15, "range": "0.24 eV, 12% of their mean size", "signs": "agree"}, "energy_over_that_at_4.5_Å_eV": {"rev-vdW-DF2": -0.39, "RPBE": -0.29, "BEEF-vdW": -0.31, "r²SCAN+rVV10": -0.38, "range": "0.10 eV, 29% of their mean size", "signs": "agree"}, "in_rev-vdW-DF2": {"move_off_the_site_Å": 0.19, "height_over_the_clean_face's_outermost_atoms_Å": -0.19, "nearest_neighbours_Å": {"Pd": [2.6, 2.6, 2.6, 2.74, 2.74, 2.74, 2.74, 2.74, 2.74]}, "bader_charge_e": 0.48, "largest_move_of_a_film_atom_Å": 0.05, "it_and_its_neighbours_Å": "Ge 0.00 0.00 -0.19; Pd 1.38 0.80 -2.24; Pd -1.38 0.80 -2.24; Pd 0.00 -1.60 -2.24; Pd -1.36 2.36 0.03; Pd -1.37 -2.36 0.03; Pd -2.73 0.00 0.03; Pd 1.37 -2.36 0.03; Pd 2.73 0.00 0.03; Pd 1.36 2.37 0.03"}}, {"site_under_the_outermost_atoms_Å": 2.3, "the_guest_lies": "in the site", "formation_energy_eV": {"rev-vdW-DF2": -1.73, "RPBE": -1.68, "BEEF-vdW": -1.68, "r²SCAN+rVV10": -1.82, "range": "0.14 eV, 8% of their mean size", "signs": "agree"}, "energy_over_that_at_4.5_Å_eV": {"rev-vdW-DF2": -0.06, "RPBE": -0.05, "BEEF-vdW": -0.04, "r²SCAN+rVV10": -0.06, "range": "0.02 eV, of values near zero", "signs": "agree"}, "in_rev-vdW-DF2": {"move_off_the_site_Å": 0.08, "height_over_the_clean_face's_outermost_atoms_Å": -2.18, "nearest_neighbours_Å": {"Pd": [2.67, 2.67, 2.67, 2.74, 2.74, 2.74, 2.74, 2.74, 2.74, 2.79, 2.79, 2.8]}, "bader_charge_e": 0.6, "largest_move_of_a_film_atom_Å": 0.03, "it_and_its_neighbours_Å": "Ge 0.00 0.00 -2.18; Pd 0.00 1.58 -0.02; Pd -1.36 -0.79 -0.02; Pd 1.37 -0.79 -0.02; Pd -2.74 0.00 -2.27; Pd -1.37 -2.37 -2.27; Pd -1.37 2.37 -2.27; Pd 1.37 -2.37 -2.27; Pd 1.37 2.37 -2.27; Pd 2.74 0.00 -2.27; Pd -1.36 0.79 -4.48; Pd 0.00 -1.57 -4.48; Pd 1.37 0.79 -4.48"}}, {"site_under_the_outermost_atoms_Å": 4.5, "the_guest_lies": "in the site", "formation_energy_eV": {"rev-vdW-DF2": -1.67, "RPBE": -1.63, "BEEF-vdW": -1.63, "r²SCAN+rVV10": -1.76, "range": "0.13 eV, 8% of their mean size", "signs": "agree"}, "in_rev-vdW-DF2": {"move_off_the_site_Å": 0.01, "height_over_the_clean_face's_outermost_atoms_Å": -4.5, "nearest_neighbours_Å": {"Pd": [2.71, 2.71, 2.71, 2.74, 2.74, 2.74, 2.74, 2.74, 2.74, 2.74, 2.74, 2.74]}, "bader_charge_e": 0.57, "largest_move_of_a_film_atom_Å": 0.04, "it_and_its_neighbours_Å": "Ge 0.00 0.00 -4.50; Pd -1.37 -0.79 -2.30; Pd 0.00 1.58 -2.30; Pd 1.37 -0.79 -2.30; Pd 0.00 -1.58 -6.74; Pd -1.37 0.79 -6.74; Pd 1.37 0.79 -6.74; Pd -2.74 0.00 -4.51; Pd -1.37 2.37 -4.51; Pd -1.37 -2.38 -4.51; Pd 1.37 2.37 -4.51; Pd 2.74 0.00 -4.51; Pd 1.37 -2.38 -4.51"}}], "run_times": ["rev-vdW-DF2 single points on a crystal at several volumes in VASP, 2 runs (1 to 2 atoms): 374 to 756 s each on 16 vCPUs (AMD EPYC).", "RPBE single points on a crystal at several volumes in VASP, 2 runs (1 to 2 atoms): 25 to 40 s each on 16 vCPUs (AMD EPYC).", "BEEF-vdW single points on a crystal at several volumes in VASP, 2 runs (1 to 2 atoms): 225 to 414 s each on 16 vCPUs (AMD EPYC, Intel Xeon).", "r²SCAN+rVV10 single points on a crystal at several volumes in VASP, 2 runs (1 to 2 atoms): 84 to 207 s each on 16 vCPUs (AMD EPYC).", "a search with the learned potential PET-MAD, 4 runs (54 atoms): 36 to 69 s each on 16 vCPUs (AMD EPYC).", "rev-vdW-DF2 relaxation of a slab in VASP, with the learned potential PET-MAD choosing the steps, 5 runs (54 atoms): 638 to 833 s each on 16 vCPUs (AMD EPYC).", "rev-vdW-DF2 single point on a slab in VASP, with Bader's charges by critic2, 4 runs (54 atoms): 716 to 807 s each on 16 vCPUs (AMD EPYC).", "RPBE, BEEF-vdW and r²SCAN+rVV10 single points on a slab in VASP, 4 runs (54 atoms): 1,892 to 4,745 s each on 16 vCPUs (AMD EPYC).", "rev-vdW-DF2 test for spin in VASP, 4 runs (54 atoms): 1,573 to 2,358 s each on 16 vCPUs (AMD EPYC, Intel Xeon)."]}